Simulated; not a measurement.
{"formula": "La3Ir3Sb4", "space_group": "I-43d", "property": "Bader charges", "method": {"name": "r²SCAN, with Bader's analysis of the density", "program": "our DFT code", "known_error": "In our tests on over 100 crystals, our DFT code's and VASP's mean charges of an element differed by 0.01 e in the median, and by about 0.3 e at most, in perchlorates, where our DFT code's match a calculation with all the electrons."}, "notes": ["A Bader charge is not an oxidation state: in a salt it's usually smaller, and in an alloy it also counts how the atoms share the space.", "Our own script averages the atoms' charges, and gives any maximum of the density on a bond between two like atoms of a non-metal or metalloid to those atoms.", "Electrons between the atoms, as in an electride, count as an atom's unless the density has a maximum there.", "The values leave out spin–orbit coupling."], "values": {"mean_charges_e": {"La": 1.54, "Ir": -1.26, "Sb": -0.21}, "mean_basin_volumes_Å3": {"La": 21.3, "Ir": 24.6, "Sb": 27.6}}, "structure": {"cell": {"a": 9.978}, "sites": [["La", "12a", 0.375, 0, 0.25], ["Ir", "12b", 0.875, 0, 0.25], ["Sb", "16c", 0.0759, 0.0759, 0.0759]], "relaxed_in": "r²SCAN", "starting_structure": "a calculated one from the Alexandria database"}, "ground_state": {"method": "r²SCAN", "program": "our DFT code", "energy_above_hull_meV_per_atom": 113, "magnetic_order": "none"}, "run_times": {"this_property": ["Our DFT code, r²SCAN single point with Bader charges (20 atoms, 6×6×6 k-mesh): 2.4 min on 4 vCPUs (Intel Xeon)."]}}